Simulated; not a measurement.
{"formula": "CeIr2Ge2", "space_group": "P4/nmm", "property": "magnetic ground state among collinear orders", "method": {"name": "r²SCAN", "program": "dft", "known_error": "On compounds of Ce, Yb and the actinides in our tests, it told rightly whether a magnet has a net moment or is an antiferromagnet in 29 of 41, and gave moments to 30 of 43 that have no magnetic order."}, "notes": ["The moments are spins alone, and a site's is that within a sphere whose radius is about 0.4 of its atom's shortest bond.", "The values with spin–orbit coupling rest on a further run, with no atom moved and the spins started along c. All the others leave it out. A small change in Ce's spin doesn't show that the coupling matters little.", "The polarisation is averaged over about 0.1 eV.", "r²SCAN leaves the 4f electron of trivalent Ce at the Fermi level, which can make an insulator a metal. A partly filled 4f shell has several states in r²SCAN, and a calculation can end in one that is up to 0.1 eV per atom above the lowest.", "r²SCAN can give a metal moments that are too large, or that the real one lacks, and can choose the wrong order.", "The moment on Ce is the spin alone, without the orbital moment, which opposes the spin and is usually larger."], "caution": "Some of these results are doubtful; see the notes after them.", "values": {"magnetic_order": "ferromagnetic", "kind_of_order_is_decided_in_this_method": false, "net_moment_μB_per_formula_unit": 0.81, "magnetisation_T": 0.1, "site_moments_μB": {"Ce": 0.8}, "spin_polarisation_at_fermi_level_percent": 35, "with_spin_orbit": {"sizes_of_spin_moments_μB": {"Ce": 0.77}, "net_spin_moment_μB_per_formula_unit": 0.83}, "without_it_on_the_same_k_points": {"sizes_of_spin_moments_μB": {"Ce": 0.81}, "net_spin_moment_μB_per_formula_unit": 0.86}, "list_of_orders": [{"order": "parallel spins", "energy_meV_per_magnetic_atom": 0}, {"order": "spins opposed in half of the Ce–Ce pairs at 4.25 Å, half at 5.77 Å and half at 5.96 Å", "energy_meV_per_magnetic_atom": 0.6}, {"order": "spins opposed in none of the Ce–Ce pairs at 4.25 Å, all at 5.77 Å and none at 5.96 Å", "energy_meV_per_magnetic_atom": 0.7}, {"order": "spins opposed in all of the Ce–Ce pairs at 4.25 Å, half at 5.77 Å and half at 5.96 Å", "energy_meV_per_magnetic_atom": 3.5}]}, "structure": {"origin_choice": 2, "cell": {"a": 4.255, "c": 10.076}, "sites": [["Ce", "2c", 0.25, 0.25, 0.2556], ["Ir", "2a", 0.75, 0.25, 0], ["Ir", "2c", 0.25, 0.25, 0.6278], ["Ge", "2b", 0.75, 0.25, 0.5], ["Ge", "2c", 0.25, 0.25, 0.8693]], "relaxed_in": "r²SCAN", "starting_structure": "a measured one from the Crystallography Open Database"}, "ground_state": {"method": "r²SCAN", "program": "dft", "energy_above_hull_meV_per_atom": 0}, "notes_on_the_results": {"notes": ["By their coarse meshes of k-points, the list's energies can be several meV off.", "Learned potentials relaxed some other structures of this formula and put them higher, and DFT didn't calculate them, so one may still be lower.", "The magnetic order is undecided, since the lowest states are too close to rank with confidence. One of them has opposed spins and no net moment, and the values are for another.", "No state is clearly lower than this one, of those found from seven collinear starts. The list's distances and energies, per Ce, are from rougher runs with fewer k-points, on the structure relaxed from parallel spins. With the full k-points, and relaxed only where that promised a gain, the best other state lies 0.1 meV per Ce lower. That is so slight that parallel spins are shown by convention. The list leaves out further states, from +5.3 up."]}}